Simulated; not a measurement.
{"subject": "A step of wet etching: the Si–Si bond of SiH(OH)–SiH₂ in the ring SiH(OH)(SiH₂)₄, attacked in water by water, with 3 further water molecules", "context": "The cluster is a free molecule that stands for one site of amorphous silicon, with no lattice to hold it. The etchant is met in rinses and every aqueous bath. Clusters and etchants are crossed systematically, so this needn't be a workable etch, and one step's rate isn't a film's etch rate.", "cluster_smiles": "O[SiH:1]1[SiH2][SiH2][SiH2][SiH2:2]1", "etchant_smiles": "[OH2:3]", "numbered_atoms": "1 is the centre, 2 leaves it, and 3 or an atom like it attacks. Protons on N, O, S and halogens are free to move, so the names are of the starting forms.", "total_charge": 0, "method": {"search": "A learned potential (OrbMol-v2), with a correction for the solvent that we fitted to DFT, searched at random for the complexes, intermediates and saddles, with protons passing directly or by way of the other molecules. It kept only paths on which the named etchant breaks the named bond, though a water may bind the centre too, and which leave the cluster's other bonds whole. So an attack by another of the molecules, on another bond or on a capping group may be faster. Most of that search ran on a quicker network that we taught to copy the potential, which then refined the lowest. All structures are closed shells, so no path by way of radicals, or of the solid's own electrons and holes, was searched.", "structures_and_vibrations": "B3LYP-D4 in PySCF, in a C-PCM continuum of water with SMD's radii (but at least 2 Å for metals), then converged the lowest candidates, followed each saddle downhill to both its ends by relaxations in short steps, and gave the vibrations, by differences of its forces. Its basis is def2-SVP on H to F, and def2-TZVP on heavier atoms without the main groups' f functions, with diffuse functions on N, chalcogens and halogens. Every structure, vibration and energy here is from DFT or beyond. ", "energies": "Final energies are single points by PySCF, in the def2-TZVPD basis with density fitting, in SMD's continuum of water at 25 °C, with SMD18's radii for Br and I and at least 2 Å for each metal. Elements past Kr have def2's scalar-relativistic core potentials, and there is no other relativity, no spin–orbit coupling and no counterpoise correction. The second continuum is C-PCM, with 1.2 times the van der Waals radii (1.32 Å for H, and at least 2.4 Å for metals) and no surface tensions. The values in a vacuum are on the same structures. There most ions with two or more negative charges don't bind their last electrons, which only the basis holds in. CCSD(T) is a composite estimate of its basis limit in a vacuum, with ωB97M-V's solvation energy added: Hartree–Fock in quadruple zeta, MP2's correlation extrapolated from triple and quadruple zeta (both by PySCF), and Psi4's DLPNO-CCSD(T) less its local MP2 in triple zeta, with its normal cut-offs, but for a tight one on pairs and looser ones on triples. The bases are jun-cc-pV(n+d)Z for H, B to F and Al to Cl, cc-pwCVnZ for the d block, and aug-cc-pwCVnZ less its highest diffuse shell for the heavier p block, with core potentials from Cu on. The d block's outer cores and the heavier p block's d shells are correlated, and other cores are frozen. On 14 small reactions of ours, the local approximation was 0.014 eV (0.6% of their mean size) from canonical CCSD(T) on average, and at most 0.04 eV (3%), and bound every complex a little too weakly.", "charges_and_bond_orders": "Charges, Wiberg's bond orders (both in intrinsic atomic orbitals) and frontier levels are ωB97M-V's in SMD. Atoms are numbered by their lines in that point's own structure, and angles are in degrees.", "free_energies": "A free energy adds to each method's energy the zero-point and thermal terms of a rigid rotor and harmonic oscillator, with Grimme's free-rotor entropy for soft modes, at 1 mol/L. Each state is the lowest arrangement that was found for it, with no symmetry number or entropy of conformers, so values are for one bond. Changes of conformer and of hydrogen bonds, the moves of protons away from an intermediate's centre or within the reactants' and products' complexes, and a metal's uptake of water are all taken to be fast.", "barriers_and_rates": "The barrier is the largest rise in free energy along the path, from the separate reactants, their complex, or any intermediate that is reached before that rise's top. B3LYP-D4, with estimated thermal terms, judges which minima off the path are so reached. But where such a minimum seemed deep enough to raise the barrier, and its way in lay within about 30 kJ/mol of that top, ωB97M-V at 25 °C settles it for all methods. Every method's barrier is along the path that is lowest by ωB97M-V, which needn't be its own lowest. Rates are Eyring's, with no tunnelling or recrossing. The continuum is that of pure water at 25 °C at every temperature, which is a rough stand-in for a hot or concentrated bath, and its own entropy is counted in the energy. Bringing molecules together costs a gas's entropy here, so a barrier from the separate reactants probably grows too fast with temperature, by roughly 15 kJ/mol in 100 K, and these rates give no reliable activation energy."}, "known_errors": "These calculations missed their check against measurements, in every method. On 31 measured rates of molecules in water, ωB97M-V's barriers are 13 kJ/mol (17%) off on average, which is over a hundredfold in rate. It orders 49 of 53 clearly different pairs of molecules' rates rightly, but its differences are about as far off as the measured ones are large. Against 19 etch rates of Si, Ge and their compounds, each taken as one site's barrier, it's 27 kJ/mol (30%) off, and orders only 16 of 21 clear pairs rightly, so it doesn't predict selectivities. Its 22 activation energies are 30 kJ/mol (51%) too low on average. No molecule tested an oxidation, fluoride's attack on Si, or any bond of Si or Ge but Si–O, and nothing tested HfO₂, ZrO₂, a low-k film or any III–V compound but AlN. For Si–Si and Si–H bonds, ωB97M-V's barriers are 4 kJ/mol (5%) off on average against five etch rates of silicon, in baths with no oxidant. In our own tests, three new searches in place of the one, with an earlier and less thorough way of following them up, moved 102 barriers by 4 kJ/mol (6%) on average, 13 of them by over 10, and by at most 26. Converging and vibrating the structures again in a triple-zeta basis on every atom moved 21 smaller cases' barriers by 1.2 kJ/mol (1.4%) on average, and by at most 4. The forces leave out the grid's response. Adding it, on a finer grid, moved 34 structures' free energies by 0.3 kJ/mol on average (0.4% of a typical barrier), and by at most 3.", "separate_reactants": {"about": "The zero of every level is the cluster alone at 1 mol/L, and the etchant together with its waters at 13.8 mol/L, which is pure water's 55.3 shared among such clusters, each in the continuum.", "cluster": {"centre": "Si2", "centre's_charge": 0.72, "centre's_neighbours": [{"atoms": "Si2–Si6", "group": "SiH₂(Si), which leaves", "length_ang": 2.358, "bond_order": 0.95, "charge": 0.17}, {"atoms": "Si2–O1", "group": "OH", "length_ang": 1.673, "bond_order": 0.75, "charge": -0.9, "hydrogen_bonds_accepted": 0, "angle_from_the_leaving_atom": 116}, {"atoms": "Si2–Si3", "group": "SiH₂(Si)", "length_ang": 2.361, "bond_order": 0.95, "charge": 0.16, "angle_from_the_leaving_atom": 103}, {"atoms": "Si2–H8", "group": "H", "length_ang": 1.486, "bond_order": 0.93, "charge": -0.14, "angle_from_the_leaving_atom": 109}], "highest_filled_eV": -8.908, "lowest_empty_eV": 0.419}, "etchant_with_its_waters": {"molecules": "4 H₂O", "highest_filled_eV": -11.552}}, "mechanism": "direct: no adduct of the new group was found to lie on the path", "lowest_path_found": [{"point": "the reactants' complex", "molecules": "Si₅H₁₀O + 4 H₂O", "free_energy_at_25_C_kJ_per_mol": {"ωB97M-V": 13.5, "PBE0-D3(BJ)": 8.4, "r²SCAN-D4": 10.0, "LC-ωPBE-D3(BJ)": 11.0, "ωB97M-V in C-PCM": 17.4}, "energy_without_thermal_terms_by_ωB97M-V_kJ_per_mol": -37.9, "centre": "Si2", "centre's_charge": 0.71, "centre's_neighbours": [{"atoms": "Si2–Si6", "group": "SiH₂(Si), which leaves", "length_ang": 2.36, "bond_order": 0.95, "charge": 0.16}, {"atoms": "Si2–O1", "group": "OH", "length_ang": 1.668, "bond_order": 0.75, "charge": -0.9, "hydrogen_bonds_accepted": 1, "angle_from_the_leaving_atom": 111}, {"atoms": "Si2–Si3", "group": "SiH₂(Si)", "length_ang": 2.353, "bond_order": 0.97, "charge": 0.18, "angle_from_the_leaving_atom": 103}, {"atoms": "Si2–H12", "group": "H", "length_ang": 1.491, "bond_order": 0.9, "charge": -0.15, "angle_from_the_leaving_atom": 112}]}, {"point": "saddle 1", "what": "Between the two ends of its descents, Si2–O10 forms, Si2–Si6 breaks and H26 moves from O10 to O9.", "unstable_mode_per_cm": "88i", "that_mode_mostly_changes": ["Si2–Si6"], "free_energy_at_25_C_kJ_per_mol": {"ωB97M-V": 85.5, "PBE0-D3(BJ)": 84.7, "r²SCAN-D4": 83.2, "LC-ωPBE-D3(BJ)": 100.3, "ωB97M-V in C-PCM": 94.9}, "energy_without_thermal_terms_by_ωB97M-V_kJ_per_mol": 34.1, "centre": "Si2", "centre's_charge": 1.1, "centre's_neighbours": [{"atoms": "Si2–Si6", "group": "SiH₂(Si), which leaves", "length_ang": 3.067, "bond_order": 0.32, "charge": -0.26}, {"atoms": "Si2–O1", "group": "OH", "length_ang": 1.69, "bond_order": 0.68, "charge": -0.88, "hydrogen_bonds_accepted": 1, "angle_from_the_leaving_atom": 85}, {"atoms": "Si2–Si3", "group": "SiH₂(Si)", "length_ang": 2.338, "bond_order": 0.94, "charge": 0.14, "angle_from_the_leaving_atom": 80}, {"atoms": "Si2–O10", "group": "OH", "length_ang": 1.729, "bond_order": 0.61, "charge": -0.86, "hydrogen_bonds_accepted": 1, "angle_from_the_leaving_atom": 177}, {"atoms": "Si2–H12", "group": "H", "length_ang": 1.48, "bond_order": 0.87, "charge": -0.18, "angle_from_the_leaving_atom": 76}], "other_changing_bonds": [{"atoms": "O9–H26", "length_ang": 1.028, "bond_order": 0.65}, {"atoms": "O10–H26", "length_ang": 1.54, "bond_order": 0.18}], "other_imaginary_modes_counted_as_real_per_cm": ["34i"]}, {"point": "intermediate 1", "what": "an intermediate with the bond broken and a new group on the centre", "molecules": "Si₅H₁₁O₂⁻ + H₃O⁺ + 2 H₂O", "free_energy_at_25_C_kJ_per_mol": {"ωB97M-V": 63.7, "PBE0-D3(BJ)": 61.0, "r²SCAN-D4": 53.9, "LC-ωPBE-D3(BJ)": 76.6, "ωB97M-V in C-PCM": 72.8}, "energy_without_thermal_terms_by_ωB97M-V_kJ_per_mol": 11.9, "centre": "Si2", "centre's_charge": 1.21, "centre's_neighbours": [{"atoms": "Si2–Si6", "group": "SiH₂(Si), which leaves", "length_ang": 4.28, "bond_order": 0, "charge": -0.3}, {"atoms": "Si2–O1", "group": "OH", "length_ang": 1.66, "bond_order": 0.75, "charge": -0.87, "hydrogen_bonds_accepted": 1, "angle_from_the_leaving_atom": 48}, {"atoms": "Si2–Si3", "group": "SiH₂(Si)", "length_ang": 2.347, "bond_order": 0.94, "charge": 0.14, "angle_from_the_leaving_atom": 71}, {"atoms": "Si2–O7", "group": "OH", "length_ang": 1.672, "bond_order": 0.72, "charge": -0.88, "hydrogen_bonds_accepted": 1, "angle_from_the_leaving_atom": 105}, {"atoms": "Si2–H12", "group": "H", "length_ang": 1.482, "bond_order": 0.89, "charge": -0.17, "angle_from_the_leaving_atom": 143}]}, {"point": "saddle 2", "what": "Between the two ends of its descents, H25 moves from O8 to O9 and H26 moves from O9 to Si6.", "unstable_mode_per_cm": "824i", "that_mode_mostly_changes": ["O9–H26", "Si6–H26"], "free_energy_at_25_C_kJ_per_mol": {"ωB97M-V": 68.9, "PBE0-D3(BJ)": 62.0, "r²SCAN-D4": 49.1, "LC-ωPBE-D3(BJ)": 78.9, "ωB97M-V in C-PCM": 74.7}, "energy_without_thermal_terms_by_ωB97M-V_kJ_per_mol": 34.2, "centre": "Si2", "centre's_charge": 1.23, "centre's_neighbours": [{"atoms": "Si2–Si6", "group": "SiH₂(Si), which leaves", "length_ang": 4.057, "bond_order": 0, "charge": -0.16}, {"atoms": "Si2–O1", "group": "OH", "length_ang": 1.676, "bond_order": 0.68, "charge": -0.89, "hydrogen_bonds_accepted": 1, "angle_from_the_leaving_atom": 91}, {"atoms": "Si2–Si3", "group": "SiH₂(Si)", "length_ang": 2.354, "bond_order": 0.93, "charge": 0.12, "angle_from_the_leaving_atom": 81}, {"atoms": "Si2–O9", "group": "OH", "length_ang": 1.644, "bond_order": 0.79, "charge": -0.9, "hydrogen_bonds_accepted": 1, "angle_from_the_leaving_atom": 43}, {"atoms": "Si2–H12", "group": "H", "length_ang": 1.487, "bond_order": 0.88, "charge": -0.18, "angle_from_the_leaving_atom": 150}], "other_changing_bonds": [{"atoms": "Si6–H26", "length_ang": 1.918, "bond_order": 0.44}, {"atoms": "O8–H25", "length_ang": 1.069, "bond_order": 0.58}, {"atoms": "O9–H25", "length_ang": 1.411, "bond_order": 0.25}, {"atoms": "O9–H26", "length_ang": 1.163, "bond_order": 0.46}]}, {"point": "the products' complex", "molecules": "Si₅H₁₂O₂ + 3 H₂O", "free_energy_at_25_C_kJ_per_mol": {"ωB97M-V": -90.5, "PBE0-D3(BJ)": -71.9, "r²SCAN-D4": -84.3, "LC-ωPBE-D3(BJ)": -79.9, "ωB97M-V in C-PCM": -84.5}, "energy_without_thermal_terms_by_ωB97M-V_kJ_per_mol": -134.8, "centre": "Si2", "centre's_charge": 1.25, "centre's_neighbours": [{"atoms": "Si2–Si6", "group": "SiH₃(Si), which leaves", "length_ang": 5.899, "bond_order": 0, "charge": 0.4}, {"atoms": "Si2–O1", "group": "OH", "length_ang": 1.649, "bond_order": 0.78, "charge": -0.94, "hydrogen_bonds_accepted": 0}, {"atoms": "Si2–Si3", "group": "SiH₂(Si)", "length_ang": 2.356, "bond_order": 0.9, "charge": 0.1}, {"atoms": "Si2–O7", "group": "OH", "length_ang": 1.647, "bond_order": 0.77, "charge": -0.94, "hydrogen_bonds_accepted": 0}, {"atoms": "Si2–H12", "group": "H", "length_ang": 1.482, "bond_order": 0.89, "charge": -0.19}]}], "barrier": {"at_25_C_kJ_per_mol": {"ωB97M-V": 85.5, "PBE0-D3(BJ)": 84.7, "r²SCAN-D4": 83.2, "LC-ωPBE-D3(BJ)": 100.3, "ωB97M-V in C-PCM": 94.9}, "range_over_the_methods_kJ_per_mol": 17.1, "that_range_as_percent_of_ωB97M-V's_barrier": 20, "by_ωB97M-V_it_runs": "from the separate reactants to saddle 1", "its_parts_by_ωB97M-V_kJ_per_mol": {"energy_in_a_vacuum": 81.0, "the_continuum": -46.9, "zero_point_energy": 4.4, "thermal_enthalpy": -2.1, "minus_T_times_entropy": 49.1}, "the_same_rise_by_the_structures'_B3LYP-D4_kJ_per_mol": 99.4}, "rates": [{"celsius": 25, "barrier_by_ωB97M-V_kJ_per_mol": 85.5, "log10_of_the_rate_per_second_in_pure_water": {"ωB97M-V": -2.2, "PBE0-D3(BJ)": -2.0, "r²SCAN-D4": -1.8, "LC-ωPBE-D3(BJ)": -4.8, "ωB97M-V in C-PCM": -3.8}}, {"celsius": 80, "barrier_by_ωB97M-V_kJ_per_mol": 95.3, "log10_of_the_rate_per_second_in_pure_water": {"ωB97M-V": -1.2, "PBE0-D3(BJ)": -1.1, "r²SCAN-D4": -0.9, "LC-ωPBE-D3(BJ)": -3.4, "ωB97M-V in C-PCM": -2.6}}, {"celsius": 160, "barrier_by_ωB97M-V_kJ_per_mol": 109.8, "log10_of_the_rate_per_second_in_pure_water": {"ωB97M-V": -0.3, "PBE0-D3(BJ)": -0.2, "r²SCAN-D4": 0.0, "LC-ωPBE-D3(BJ)": -2.1, "ωB97M-V in C-PCM": -1.4}}], "another_path": {"mechanism": "associative: the centre takes a new group, and the bond breaks afterwards", "points": ["the reactants' complex", {"point": "saddle 3", "what": "Between the two ends of its descents, Si2–O10 forms, H24 moves from O8 to O9 and H28 moves from O10 to O8.", "unstable_mode_per_cm": "609i", "that_mode_mostly_changes": ["O9–H24", "O8–H24"], "free_energy_at_25_C_kJ_per_mol": {"ωB97M-V": 82.2, "PBE0-D3(BJ)": 72.9, "r²SCAN-D4": 66.5, "LC-ωPBE-D3(BJ)": 81.7, "ωB97M-V in C-PCM": 89.6}, "energy_without_thermal_terms_by_ωB97M-V_kJ_per_mol": 35.6, "centre": "Si2", "centre's_charge": 0.84, "centre's_neighbours": [{"atoms": "Si2–Si6", "group": "SiH₂(Si), which leaves", "length_ang": 2.353, "bond_order": 0.92, "charge": 0.13}, {"atoms": "Si2–O1", "group": "OH", "length_ang": 1.729, "bond_order": 0.63, "charge": -0.86, "hydrogen_bonds_accepted": 1, "angle_from_the_leaving_atom": 122}, {"atoms": "Si2–Si3", "group": "SiH₂(Si)", "length_ang": 2.36, "bond_order": 0.92, "charge": 0.15, "angle_from_the_leaving_atom": 109}, {"atoms": "Si2–O10", "group": "OH", "length_ang": 1.828, "bond_order": 0.45, "charge": -0.87, "hydrogen_bonds_accepted": 1, "angle_from_the_leaving_atom": 100}, {"atoms": "Si2–H12", "group": "H", "length_ang": 1.588, "bond_order": 0.71, "charge": -0.29, "angle_from_the_leaving_atom": 85}], "other_changing_bonds": [{"atoms": "O8–H24", "length_ang": 1.177, "bond_order": 0.45}, {"atoms": "O8–H28", "length_ang": 1.053, "bond_order": 0.61}, {"atoms": "O9–H24", "length_ang": 1.243, "bond_order": 0.39}, {"atoms": "O10–H28", "length_ang": 1.463, "bond_order": 0.23}], "other_imaginary_modes_counted_as_real_per_cm": ["17i"]}, {"point": "intermediate 2", "what": "an adduct", "molecules": "Si₅H₁₁O₂⁻ + H₃O⁺ + 2 H₂O", "free_energy_at_25_C_kJ_per_mol": {"ωB97M-V": 81.6, "PBE0-D3(BJ)": 74.6, "r²SCAN-D4": 69.9, "LC-ωPBE-D3(BJ)": 83.3, "ωB97M-V in C-PCM": 90.0}, "energy_without_thermal_terms_by_ωB97M-V_kJ_per_mol": 28.8, "centre": "Si2", "centre's_charge": 0.85, "centre's_neighbours": [{"atoms": "Si2–Si6", "group": "SiH₂(Si), which leaves", "length_ang": 2.354, "bond_order": 0.91, "charge": 0.13}, {"atoms": "Si2–O1", "group": "OH", "length_ang": 1.745, "bond_order": 0.6, "charge": -0.84, "hydrogen_bonds_accepted": 1, "angle_from_the_leaving_atom": 121}, {"atoms": "Si2–Si3", "group": "SiH₂(Si)", "length_ang": 2.362, "bond_order": 0.91, "charge": 0.14, "angle_from_the_leaving_atom": 109}, {"atoms": "Si2–O10", "group": "OH", "length_ang": 1.796, "bond_order": 0.48, "charge": -0.9, "hydrogen_bonds_accepted": 1, "angle_from_the_leaving_atom": 101}, {"atoms": "Si2–H12", "group": "H", "length_ang": 1.591, "bond_order": 0.7, "charge": -0.29, "angle_from_the_leaving_atom": 84}]}, {"point": "saddle 4", "what": "Between the two ends of its descents, Si2–Si6 breaks.", "unstable_mode_per_cm": "49i", "that_mode_mostly_changes": ["Si2–Si6"], "free_energy_at_25_C_kJ_per_mol": {"ωB97M-V": 88.3, "PBE0-D3(BJ)": 86.0, "r²SCAN-D4": 84.0, "LC-ωPBE-D3(BJ)": 100.8, "ωB97M-V in C-PCM": 98.2}, "energy_without_thermal_terms_by_ωB97M-V_kJ_per_mol": 35.5, "centre": "Si2", "centre's_charge": 1.07, "centre's_neighbours": [{"atoms": "Si2–Si6", "group": "SiH₂(Si), which leaves", "length_ang": 2.947, "bond_order": 0.4, "charge": -0.23}, {"atoms": "Si2–O1", "group": "OH", "length_ang": 1.727, "bond_order": 0.61, "charge": -0.89, "hydrogen_bonds_accepted": 1, "angle_from_the_leaving_atom": 177}, {"atoms": "Si2–Si3", "group": "SiH₂(Si)", "length_ang": 2.34, "bond_order": 0.94, "charge": 0.14, "angle_from_the_leaving_atom": 81}, {"atoms": "Si2–O7", "group": "OH", "length_ang": 1.709, "bond_order": 0.65, "charge": -0.85, "hydrogen_bonds_accepted": 1, "angle_from_the_leaving_atom": 87}, {"atoms": "Si2–H12", "group": "H", "length_ang": 1.482, "bond_order": 0.87, "charge": -0.18, "angle_from_the_leaving_atom": 77}]}, "intermediate 1", "saddle 2", "the products' complex"], "barrier_at_25_C_kJ_per_mol": {"ωB97M-V": 88.3, "PBE0-D3(BJ)": 86.0, "r²SCAN-D4": 84.0, "LC-ωPBE-D3(BJ)": 100.8, "ωB97M-V in C-PCM": 98.2}}, "net_reaction": {"about": "That bond's reaction with the neutral reagent, between separate molecules in the continuum with no explicit water, each at 1 mol/L but for water, which is pure. Against eight measured equilibria, ωB97M-V's net reactions are 28 kJ/mol (109%) too favourable for the four in which HF replaces a borate's OH, and 6 (47%) off on average for the rest.", "smiles": "O + O[SiH]1[SiH2][SiH2][SiH2][SiH2]1 >> O[SiH](O)[SiH2][SiH2][SiH2][SiH3]", "free_energy_at_25_C_kJ_per_mol": {"ωB97M-V": -90.4, "PBE0-D3(BJ)": -69.9, "r²SCAN-D4": -83.0, "LC-ωPBE-D3(BJ)": -79.1, "CCSD(T)": -82.4, "ωB97M-V in C-PCM": -92.0}, "energy_without_thermal_terms_by_ωB97M-V_kJ_per_mol": -114.3}, "other_saddles_or_held_points": {"about": "These are the structures' own B3LYP-D4 energies, with no thermal terms, above the reactants' complex. None is on the paths above.", "list": [{"between": ["the reactants' complex", "an adduct"], "is_a_saddle": true, "energy_kJ_per_mol": 87.2, "changing_bonds_ang": ["Si–O 1.92"]}, {"between": ["intermediate 1", "an adduct"], "is_a_saddle": true, "energy_kJ_per_mol": 101.7, "changing_bonds_ang": ["Si–Si 3.00", "O–H 1.46", "O–H 1.05"]}]}, "starts_in_the_search": 8868, "series": ["SiH(OH) in a ring of SiH₂, in which what changes is the ring's size", "SiH(OH)–SiH₂ in the ring SiH(OH)(SiH₂)₄ with each etchant"], "structures_ang": {"the separate cluster": ["O -2.512 -1.367 1.590", "Si -0.971 -0.918 1.117", "Si -0.404 -1.498 -1.100", "Si 1.392 -0.067 -1.670", "Si 1.587 1.478 0.109", "Si -0.496 1.389 1.199", "H -3.261 -1.011 1.086", "H -0.074 -1.629 2.065", "H -0.056 -2.937 -1.262", "H -1.563 -1.199 -1.987", "H 1.082 0.646 -2.940", "H 2.658 -0.825 -1.863", "H 1.958 2.842 -0.355", "H 2.640 1.004 1.049", "H -0.473 1.961 2.572", "H -1.506 2.131 0.392"], "the reactants' complex": ["O 1.107 1.275 1.161", "Si 1.539 -0.280 1.583", "Si 2.744 -1.204 -0.215", "Si 1.081 -1.767 -1.786", "Si -0.857 -2.260 -0.518", "Si -0.350 -1.689 1.717", "O -1.587 1.482 -2.032", "O -2.893 1.300 0.357", "O 0.951 2.252 -1.384", "O -1.133 2.184 2.214", "H 0.285 1.663 1.585", "H 2.316 -0.269 2.855", "H 3.403 -2.453 0.261", "H 3.788 -0.297 -0.766", "H 0.813 -0.610 -2.682", "H 1.486 -2.920 -2.636", "H -2.017 -1.476 -1.021", "H -1.201 -3.704 -0.627", "H 0.041 -2.931 2.443", "H -1.504 -1.077 2.429", "H -0.645 1.728 -1.842", "H -1.537 0.623 -2.477", "H -2.427 1.318 -0.519", "H -3.101 0.366 0.512", "H 1.631 1.822 -1.924", "H 1.074 1.887 -0.474", "H -1.812 1.888 1.551", "H -1.196 3.151 2.234"], "saddle 1": ["O 1.298 1.038 1.447", "Si -0.269 0.668 0.931", "Si -0.533 -1.037 -0.647", "Si -2.289 -2.478 -0.018", "Si -2.242 -2.464 2.336", "Si -0.017 -1.799 2.737", "O 3.145 1.805 -0.425", "O 0.884 1.030 -3.903", "O 1.207 2.605 -1.880", "O -0.510 2.068 -0.056", "H 1.634 0.344 2.038", "H -1.320 0.869 1.954", "H 0.740 -1.808 -0.723", "H -0.770 -0.488 -2.020", "H -2.015 -3.831 -0.587", "H -3.566 -2.008 -0.631", "H -3.204 -1.394 2.746", "H -2.822 -3.737 2.872", "H 0.683 -3.125 2.505", "H 0.041 -1.736 4.252", "H 2.571 1.526 0.333", "H 3.707 2.517 -0.080", "H 0.243 0.342 -3.652", "H 0.490 1.473 -4.672", "H 2.067 2.325 -1.386", "H 0.459 2.408 -1.202", "H 1.077 1.991 -2.686", "H -0.690 2.897 0.418"], "intermediate 1": ["O 0.889 0.696 -1.792", "Si -0.448 -0.206 -2.185", "Si -2.431 0.527 -1.164", "Si -2.586 -0.056 1.111", "Si -1.336 1.404 2.472", "Si 0.555 2.119 1.266", "O -0.262 -1.796 -1.702", "O 0.716 -2.431 0.800", "O 2.403 -0.523 0.981", "O 3.409 -0.398 -1.394", "H 0.952 1.052 -0.869", "H -0.475 -0.187 -3.667", "H -3.535 -0.112 -1.938", "H -2.554 1.999 -1.350", "H -4.035 -0.087 1.472", "H -2.091 -1.457 1.232", "H -0.978 0.620 3.696", "H -2.304 2.444 2.948", "H -0.155 3.066 0.319", "H 1.172 3.122 2.217", "H 0.249 -2.391 -2.276", "H 0.010 -2.374 1.463", "H 1.721 -1.300 0.956", "H 0.276 -2.246 -0.065", "H 1.834 0.351 1.002", "H 2.873 -0.522 0.070", "H 3.553 -1.264 -1.809", "H 2.580 -0.048 -1.793"], "saddle 2": ["O 0.561 1.932 0.943", "Si 0.645 1.769 -0.723", "Si 2.657 0.698 -1.313", "Si 3.053 -1.266 -0.084", "Si 1.577 -2.934 -0.827", "Si -0.594 -2.087 -0.488", "O -3.407 0.966 1.679", "O -3.021 1.643 -0.699", "O -0.694 0.917 -1.151", "O -0.966 0.171 2.438", "H 1.309 2.321 1.423", "H 0.534 3.119 -1.336", "H 3.753 1.686 -1.088", "H 2.636 0.393 -2.772", "H 4.494 -1.633 -0.213", "H 2.816 -0.955 1.356", "H 1.957 -4.231 -0.185", "H 1.877 -3.104 -2.283", "H -0.725 -2.333 1.006", "H -1.492 -3.176 -1.025", "H -3.672 1.717 2.234", "H -2.512 0.674 2.018", "H -3.627 1.150 -1.279", "H -3.221 1.367 0.302", "H -2.021 1.340 -0.923", "H -0.696 -0.230 -0.957", "H -0.377 0.780 1.936", "H -0.844 -0.695 2.010"], "the products' complex": ["O -0.483 -2.603 2.391", "Si 0.071 -2.521 0.839", "Si -1.435 -1.328 -0.526", "Si -0.580 -1.160 -2.706", "Si 1.197 0.373 -2.763", "Si 0.411 2.515 -2.212", "O 1.588 -1.890 0.724", "O 2.004 0.698 1.283", "O -1.557 -0.366 3.431", "O -0.449 1.741 2.007", "H -0.871 -1.781 2.798", "H 0.206 -3.927 0.388", "H -1.671 0.044 0.001", "H -2.752 -2.028 -0.552", "H -0.121 -2.500 -3.166", "H -1.630 -0.693 -3.655", "H 2.257 -0.035 -1.802", "H 1.805 0.416 -4.122", "H -0.554 2.978 -3.246", "H 1.522 3.500 -2.134", "H 1.730 -0.920 0.899", "H -0.288 2.493 -0.901", "H 2.349 1.198 0.528", "H 1.148 1.132 1.513", "H -1.329 -0.245 4.366", "H -1.174 0.417 2.970", "H -0.425 2.604 2.451", "H -0.965 1.889 1.197"], "saddle 3": ["O -0.999 1.883 0.149", "Si -0.647 0.376 -0.622", "Si -1.606 -0.468 -2.606", "Si 0.119 -1.808 -3.504", "Si 2.068 -1.431 -2.234", "Si 1.264 -0.889 -0.088", "O 2.150 1.673 3.015", "O -1.630 -0.035 3.040", "O -0.495 2.072 2.750", "O -1.840 -0.352 0.558", "H -0.548 2.610 -0.305", "H 0.318 1.133 -1.629", "H -2.851 -1.298 -2.541", "H -1.907 0.646 -3.554", "H -0.261 -3.238 -3.303", "H 0.343 -1.630 -4.969", "H 2.953 -2.632 -2.260", "H 2.859 -0.304 -2.804", "H 1.121 -2.133 0.731", "H 2.293 -0.061 0.617", "H 2.416 1.090 2.283", "H 2.375 1.175 3.817", "H -2.510 0.087 3.433", "H -1.075 1.003 3.007", "H -0.644 2.111 1.759", "H 0.485 1.933 2.874", "H -1.987 -1.291 0.371", "H -1.765 -0.222 2.013"], "intermediate 2": ["O -0.934 1.870 0.185", "Si -0.642 0.338 -0.597", "Si -1.591 -0.442 -2.615", "Si 0.131 -1.773 -3.532", "Si 2.072 -1.453 -2.236", "Si 1.254 -0.959 -0.085", "O 2.058 1.749 2.901", "O -1.645 -0.131 3.180", "O -0.510 2.079 2.682", "O -1.840 -0.339 0.557", "H -0.446 2.578 -0.260", "H 0.341 1.093 -1.594", "H -2.846 -1.259 -2.593", "H -1.867 0.700 -3.537", "H -0.265 -3.205 -3.371", "H 0.371 -1.562 -4.990", "H 2.944 -2.663 -2.288", "H 2.882 -0.322 -2.769", "H 1.095 -2.222 0.702", "H 2.287 -0.160 0.651", "H 2.321 1.074 2.250", "H 2.335 1.389 3.759", "H -2.534 -0.056 3.560", "H -0.972 1.218 3.025", "H -0.687 2.050 1.661", "H 0.491 1.953 2.805", "H -2.025 -1.268 0.355", "H -1.777 -0.279 2.192"], "saddle 4": ["O 0.078 -1.209 -2.248", "Si -0.285 -1.207 -0.559", "Si -0.937 1.029 -0.336", "Si -3.121 1.168 0.540", "Si -3.313 -0.751 1.892", "Si -1.044 -1.247 2.288", "O 1.287 -1.644 -0.050", "O 3.043 2.017 0.646", "O 3.176 -0.063 -0.876", "O 2.039 0.437 -3.095", "H 0.268 -2.077 -2.638", "H -1.285 -2.300 -0.502", "H -0.815 1.796 -1.615", "H 0.000 1.679 0.627", "H -3.244 2.431 1.325", "H -4.112 1.257 -0.572", "H -3.943 -1.795 1.025", "H -4.288 -0.517 3.003", "H -0.739 -0.257 3.396", "H -1.099 -2.540 3.080", "H 1.329 -1.741 0.916", "H 3.511 1.901 1.489", "H 2.491 -0.725 -0.513", "H 2.113 2.158 0.891", "H 3.142 0.756 -0.264", "H 2.797 0.220 -1.799", "H 1.242 -0.122 -2.887", "H 1.709 1.346 -3.167"]}, "run_times": ["search by a learned potential (OrbMol-v2) plus a model of solvation (28 atoms): 854 s on 32 vCPUs (AMD EPYC).", "convergence of saddles, with the descents to their ends, by B3LYP-D4 in C-PCM water, in PySCF, 6 runs (28 atoms): 645 to 1,743 s each on 8 vCPUs (AMD EPYC, Intel Xeon).", "relaxation of the lowest candidates by B3LYP-D4 in C-PCM water, in PySCF, 7 runs (16 to 28 atoms): 39 to 662 s each on 8 vCPUs (AMD EPYC, Intel Xeon).", "vibrations by B3LYP-D4 in C-PCM water, in PySCF, 8 runs (28 atoms): 521 to 760 s each on 32 vCPUs (AMD EPYC, Intel Xeon).", "def2-TZVPD single points in PySCF, in four functionals in SMD water, and in ωB97M-V also in C-PCM and a vacuum, 14 runs (3 to 28 atoms): 18 to 1,562 s each on 4 vCPUs (AMD EPYC).", "search by a learned potential (OrbMol-v2) plus a model of solvation, 3 runs (12 to 19 atoms): 161 to 287 s each on 16 vCPUs (AMD EPYC).", "vibrations by B3LYP-D4 in C-PCM water, in PySCF, 2 runs (16 to 19 atoms): 179 to 313 s each on 16 vCPUs (AMD EPYC).", "relaxation of the lowest candidates by B3LYP-D4 in C-PCM water, in PySCF, 2 runs (3 to 12 atoms): 17 to 133 s each on 4 vCPUs (AMD EPYC).", "vibrations by B3LYP-D4 in C-PCM water, in PySCF, 2 runs (3 to 12 atoms): 7 to 235 s each on 4 vCPUs (AMD EPYC, Intel Xeon).", "search by a learned potential (OrbMol-v2) plus a model of solvation (3 atoms): 10 s on 4 vCPUs (AMD EPYC)."]}